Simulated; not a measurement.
{"formula": "CuInZrTe3", "space_group": "P2_1/m", "property": "spin–orbit splittings at the band edges", "method": {"name": "r²SCAN with spin–orbit coupling", "program": "dft", "known_error": "In our tests on 11 semiconductors with no atom heavier than tellurium, r²SCAN's split-off energies were typically 5% under the measured ones (in Carrier and Wei, arXiv:cond-mat/0403409), while its gaps are usually too narrow, and its spin splittings have had only one test against measurement (Sakano et al., arXiv:1205.3005)."}, "notes": ["The bands, and so the gap, were made self-consistent with spin–orbit coupling, with no atom moved.", "The remaining notes are on the crystal's structure and ground state.", "r²SCAN+rVV10 puts Cu's and Ag's filled d levels too high, so such a compound's gap is typically 0.6 to 1.1 eV too narrow, and can close."], "structure": {"cell": {"a": 8.471, "b": 4.063, "c": 10.505, "beta": 110.49}, "sites": [["Cu", "2e", 0.0816, 0.25, 0.1032], ["In", "2e", 0.282, 0.25, 0.7973], ["Zr", "2e", 0.7093, 0.25, 0.6736], ["Te", "2e", 0.058, 0.25, 0.3442], ["Te", "2e", 0.5582, 0.25, 0.3698], ["Te", "2e", 0.7541, 0.25, 0.9518]], "relaxed_in": "r²SCAN+rVV10", "starting_structure": "a calculated one from the Alexandria database"}, "values": {"r²SCAN_gap_without_the_coupling_eV": 0.07, "r²SCAN_gap_with_the_coupling_eV": 0.0}, "ground_state": {"method": "r²SCAN+rVV10", "program": "dft", "energy_above_hull_meV_per_atom": 67, "magnetic_order": "none"}, "notes_on_the_results": {"notes": ["With the coupling any gap is under 0.05 eV in this functional, so there are no band edges to tell of.", "HSE06 with the coupling keeps a gap, of 0.16 eV.", "The remaining notes are on the crystal's structure and ground state.", "Spin–orbit coupling takes the ground state's density of states at the Fermi level from 0.00 to 0.03 per eV per atom."]}, "run_times": {"this_property": ["r²SCAN single point, 2 runs (12 atoms): 11 s (32 k-points) and 24 s (120 k-points) on 4 vCPUs (AMD EPYC).", "r²SCAN single point with band energies, 3 runs (12 atoms, 70 k-points): from 13 s (bands at 56 k-points) to 19 s (bands at 134 k-points) on 16 vCPUs (AMD EPYC), summing to 46 s.", "r²SCAN+SOC single point with band energies (12 atoms, 48 k-points, with a search for the band edges over many further k-points): 22 s on 16 vCPUs (AMD EPYC).", "Together these used 20 vCPU-minutes."]}}